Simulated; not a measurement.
{"formula": "Ca2AuAl7", "space_group": "P4mm", "property": "Mössbauer parameters", "of": {"nucleus": "197Au"}, "method": {"name": "r²SCAN", "program": "dft", "known_error": "Those of linear gold(I) were 11 to 38% too small, and those of square-planar gold(III) up to 1.9 mm/s off, most of all where the measured one is near zero."}, "notes": ["Spin–orbit coupling is left out, which can move the gradients at and beside Au. In our tests it moved some heavy elements' by next to nothing, and Bi's in Bi₂Se₃ by over half.", "The line was fitted to shifts from −1.47 to +2.45 mm/s, so one outside that range may be further off."], "structure": {"cell": {"a": 4.213, "c": 11.52}, "sites": [["Ca", "1a", 0, 0, 0], ["Ca", "1b", 0.5, 0.5, 0.4917], ["Au", "1a", 0, 0, 0.383], ["Al", "1a", 0, 0, 0.6004], ["Al", "1b", 0.5, 0.5, 0.1087], ["Al", "1b", 0.5, 0.5, 0.8854], ["Al", "2c", 0.5, 0, 0.2507], ["Al", "2c", 0.5, 0, 0.7444]], "relaxed_in": "r²SCAN", "starting_structure": "a guess, made by putting other elements into another crystal's structure, and relaxing or resizing it with learned potentials"}, "values": {"sites": {"Au": {"isomer_shift_mm_per_s": null, "quadrupole_splitting_mm_per_s": -1.72, "Vzz_1e21_V_per_m2": -16.2, "asymmetry": 0, "Vzz_axis": "along c (towards a neighbouring Al)"}}}, "ground_state": {"method": "r²SCAN", "program": "dft", "energy_above_hull_meV_per_atom": 0, "magnetic_order": "none"}, "notes_on_the_results": {"notes": ["The parameters are for atoms at rest. Velocities are for the γ ray of 77.3 keV. The splitting has the sign of eQVzz, for the ground level's tabulated quadrupole moment Q of +547 mb (Stone, IAEA, INDC(NDS)-0833, 2021).", "At Au the isomer shift comes out as +5.00 mm/s.", "By Löwdin's projections in the DFT code, Au's d orbitals hold 9.56 electrons, and dxy + dx²−y² − (dxz + dyz)/2 − dz² is +0.01, with z along the axis of Vzz. These counts move charge from anions to cations, so they compare only between sites with like neighbours, and to about 0.03 electron. A positive imbalance makes Vzz more positive, but uneven p orbitals, which aren't counted, often outweigh it.", "The isomer shift is against a source in Pt, from the density at the nucleus by a straight line that is fitted to the measured shifts of 12 sites. It misses those by nearly a fifth of their range, so the shift isn't given as a value."]}, "run_times": {"this_property": ["r²SCAN single point with electric field gradients (10 atoms, 1,960 k-points): 98 s on 4 vCPUs (Intel Xeon).", "r²SCAN single point with electric field gradients on a coarser k-mesh as a check (10 atoms, 968 k-points): 34 s on 4 vCPUs (Intel Xeon).", "r²SCAN single point (10 atoms, 432 k-points): 12 s on 4 vCPUs (AMD EPYC).", "Together these used 9.6 vCPU-minutes."]}}